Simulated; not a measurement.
{"material": "amorphous Hf₆₀Ta₄₀ oxide", "family": "amorphous high-κ oxides", "design": {"base": "Hf", "second": "Ta", "second_percent": 40, "third": null, "third_percent": 0, "fourth": null, "fourth_percent": 0, "nitrogen": 0}, "nominal_atomic_percent": {"Hf": 18.75, "O": 68.75, "Ta": 12.5}, "method": "One cell of this glass, which learned potentials quenched from the melt and DFT then relaxed. One cell's values scatter about the glass's. Springs kept the hot anions from pairing. So fast a quench leaves more disorder than a real glass has, and the composition may really crystallise or unmix. VASP then calculated the cells in r²SCAN+rVV10 at one k-point, without spin. A cell counts as relaxed if no force is over 0.15 eV/Å. A learned potential proposes how the ions follow a strain or a field, and directions in which it slides are pinned. That can leave one cell's modulus a fifth too high. The moduli are Voigt's averages, an upper bound. Neighbours are counted within 1.32 times the cation's usual distance to its three nearest anions, and their means are over the cations. The mean bond length averages each kind of bond's median. The formation energy is from the elements' crystals and molecules, whose runs had their own cutoff and k-meshes, with no correction. The electrons' responses are plain r²SCAN's. The spectrum is of independent electrons on a finer mesh, with the empty bands raised by HSE06's shift. Tauc's line is fitted where α is 30,000 to 200,000 per cm, and no gap is given where it ends well below the cells' lowest transitions. The index is at 633 nm, from ε∞ in a finite field, with that spectrum's dispersion.", "check_against_measurements": {"summary": "Against measurements on dense films and bulk glasses of oxides and oxynitrides, this method's mean error, and its root-mean-square error in a change, were: density 1% low and 5% (45 cases); Young's modulus 18% low and 21% (29 cases); index 1% high and 3% (34 cases); dielectric constant κ 3% low and 37% (76 cases); Tauc gap 13% low and 23% (31 cases, and 1 with no value). Over amorphous materials of all sorts, they were 1% high and 2% for 50 bond lengths, and 1% high and 13% for 53 coordination numbers. No formation energy or thermal conductivity was compared.", "properties": {"density": {"bar": "met", "least_change_taken_as_resolved": "12%"}, "Young's modulus": {"bar": "missed, with an error in a change of 21% (23% among films), against a bar of 11% and 64% for predicting no change", "least_change_taken_as_resolved": "26%"}, "refractive index": {"bar": "missed, with an error in a change of 4.1% among films, against a bar of 3.5% and 19% for predicting no change", "least_change_taken_as_resolved": "7%"}, "dielectric constant κ": {"bar": "missed, with an error in a change of 37% (45% among films), against a bar of 15% and 90% for predicting no change", "least_change_taken_as_resolved": "57%"}, "Tauc gap": {"bar": "missed, with an error in a change of 23%, against a bar of 9% and 39% for predicting no change", "least_change_taken_as_resolved": "26%"}, "mean bond length": {"bar": "missed, with an error in a change of 2.7% among films, against a bar of 2% and 22% for predicting no change", "least_change_taken_as_resolved": "4%"}, "mean coordination number": {"bar": "missed, with an error in a change of 13% (15% among films), against a bar of 10% and 69% for predicting no change", "least_change_taken_as_resolved": "17%"}}}, "atoms_in_the_cell": {"Hf": 19, "O": 68, "Ta": 12}, "density_g_per_cm3": 8.646, "youngs_modulus_gpa": 148.842, "mean_coordination": 6.194, "mean_bond_length_angstrom": 2.069, "formation_energy_ev_per_atom": -3.437, "static_dielectric_constant": 17.341, "refractive_index": 2.089, "tauc_gap_ev": 4.97, "bulk_modulus_gpa": 130.3, "shear_modulus_gpa": 56.826, "electronic_dielectric_constant": 4.218, "hse06_gap_between_levels_at_gamma_ev": 4.779, "failures": [], "structure_from_the_learned_potential": {"cubic_cell_side_angstrom": 10.889, "positions_angstrom": {"Hf": [[0.784, 6.516, 6.235], [5.353, 4.167, 5.311], [0.819, 5.024, 0.211], [0.113, 2.611, 8.219], [0.928, 9.775, 3.807], [10.585, 6.206, 3.074], [6.803, 7.186, 3.162], [2.421, 1.424, 6.298], [8.266, 1.447, 1.174], [4.815, 1.721, 2.225], [3.312, 4.432, 8.435], [8.493, 4.893, 5.169], [2.624, 10.676, 9.755], [4.39, 5.266, 0.745], [2.803, 3.847, 3.288], [1.224, 1.514, 1.606], [0.825, 8.464, 0.947], [3.0, 9.07, 6.541], [8.104, 1.9, 6.931]], "O": [[4.477, 2.846, 9.323], [2.772, 10.851, 7.703], [2.812, 9.086, 0.298], [1.156, 6.554, 1.582], [4.233, 3.398, 1.219], [6.552, 5.676, 4.717], [4.815, 3.237, 3.622], [6.274, 8.987, 1.898], [2.587, 8.515, 2.841], [4.681, 0.106, 9.725], [9.978, 3.926, 4.009], [0.715, 0.931, 9.223], [2.06, 5.473, 7.316], [3.64, 5.105, 4.82], [6.002, 0.822, 3.852], [7.613, 8.685, 4.227], [2.861, 1.789, 2.822], [3.912, 7.46, 5.71], [4.795, 7.592, 3.25], [0.258, 1.103, 3.503], [10.075, 9.822, 4.843], [8.287, 10.748, 2.394], [10.7, 8.206, 2.836], [7.673, 5.245, 10.204], [2.239, 10.559, 5.177], [1.621, 8.059, 5.074], [0.281, 7.014, 10.244], [6.217, 5.587, 1.735], [9.306, 1.326, 8.497], [7.957, 5.233, 7.094], [8.968, 1.422, 4.904], [1.027, 10.332, 1.857], [9.714, 3.312, 6.602], [2.487, 1.216, 0.162], [4.729, 9.975, 5.865], [1.709, 2.964, 4.887], [5.011, 5.63, 9.58], [0.029, 3.961, 9.617], [4.336, 10.659, 1.887], [9.96, 6.3, 5.138], [6.211, 1.108, 7.619], [9.939, 5.262, 1.271], [6.7, 8.803, 10.104], [8.445, 5.844, 3.181], [3.979, 8.472, 8.402], [8.043, 3.363, 1.644], [6.259, 1.663, 0.561], [10.178, 1.328, 0.546], [0.798, 9.546, 9.887], [4.68, 7.436, 0.389], [9.73, 9.28, 0.38], [2.162, 2.829, 7.837], [1.392, 5.731, 4.18], [8.089, 7.372, 1.284], [10.228, 6.618, 7.671], [5.106, 4.562, 7.326], [0.409, 1.378, 6.439], [3.361, 5.665, 2.396], [2.694, 5.018, 10.305], [6.531, 6.989, 8.185], [7.199, 3.079, 8.661], [1.308, 8.236, 7.519], [9.495, 9.443, 8.556], [7.115, 3.143, 5.629], [7.489, 10.856, 6.012], [8.073, 0.109, 10.521], [1.283, 3.634, 1.735], [4.355, 2.052, 5.921]], "Ta": [[5.741, 1.594, 9.487], [4.174, 8.859, 1.72], [10.032, 10.84, 9.814], [6.774, 4.989, 8.441], [10.68, 2.381, 4.838], [10.757, 8.024, 8.713], [3.123, 6.899, 4.12], [7.762, 9.148, 0.706], [5.308, 7.659, 9.38], [8.036, 5.169, 1.15], [8.418, 10.376, 4.355], [5.626, 0.615, 5.686]]}}, "structure_relaxed_by_dft": {"cubic_cell_side_angstrom": 10.85, "positions_angstrom": {"Hf": [[0.772, 6.502, 6.227], [5.335, 4.145, 5.294], [0.816, 5.01, 0.208], [0.127, 2.615, 8.177], [0.924, 9.746, 3.784], [10.542, 6.181, 3.066], [6.768, 7.162, 3.168], [2.425, 1.425, 6.252], [8.244, 1.44, 1.185], [4.8, 1.699, 2.227], [3.306, 4.409, 8.417], [8.466, 4.889, 5.157], [2.626, 10.625, 9.703], [4.376, 5.251, 0.739], [2.818, 3.832, 3.238], [1.229, 1.502, 1.588], [0.829, 8.432, 0.945], [2.975, 9.048, 6.518], [8.08, 1.88, 6.891]], "O": [[4.463, 2.833, 9.323], [2.759, 10.825, 7.659], [2.8, 9.042, 0.286], [1.155, 6.523, 1.59], [4.165, 3.394, 1.259], [6.526, 5.67, 4.713], [4.822, 3.212, 3.612], [6.245, 8.931, 1.892], [2.552, 8.466, 2.818], [4.684, 0.083, 9.678], [9.952, 3.939, 3.979], [0.728, 0.937, 9.176], [2.034, 5.434, 7.295], [3.624, 5.071, 4.801], [6.017, 0.814, 3.826], [7.591, 8.645, 4.231], [2.85, 1.76, 2.82], [3.883, 7.41, 5.741], [4.766, 7.58, 3.27], [0.25, 1.093, 3.474], [10.06, 9.786, 4.866], [8.273, 10.676, 2.376], [10.65, 8.187, 2.824], [7.649, 5.257, 10.156], [2.244, 10.537, 5.134], [1.614, 8.051, 5.057], [0.276, 6.98, 10.221], [6.186, 5.574, 1.741], [9.281, 1.335, 8.455], [7.944, 5.215, 7.084], [8.934, 1.416, 4.876], [1.032, 10.298, 1.834], [9.694, 3.317, 6.551], [2.5, 1.204, 0.149], [4.715, 9.914, 5.822], [1.708, 2.958, 4.847], [5.001, 5.609, 9.547], [0.012, 3.942, 9.591], [4.319, 10.613, 1.877], [9.912, 6.304, 5.126], [6.196, 1.108, 7.582], [9.908, 5.23, 1.271], [6.689, 8.768, 10.057], [8.408, 5.828, 3.167], [3.913, 8.486, 8.398], [7.999, 3.351, 1.629], [6.221, 1.656, 0.584], [10.149, 1.312, 0.546], [0.788, 9.514, 9.842], [4.673, 7.406, 0.384], [9.696, 9.254, 0.361], [2.168, 2.815, 7.803], [1.378, 5.725, 4.184], [8.081, 7.341, 1.273], [10.179, 6.565, 7.666], [5.08, 4.522, 7.305], [0.41, 1.378, 6.407], [3.353, 5.662, 2.387], [2.689, 5.018, 10.27], [6.456, 6.966, 8.106], [7.165, 3.059, 8.652], [1.279, 8.203, 7.486], [9.433, 9.422, 8.517], [7.104, 3.138, 5.608], [7.475, 10.801, 6.006], [8.024, 0.135, 10.479], [1.277, 3.618, 1.724], [4.355, 2.046, 5.894]], "Ta": [[5.741, 1.582, 9.466], [4.153, 8.813, 1.718], [10.001, 10.817, 9.763], [6.742, 4.97, 8.417], [10.652, 2.385, 4.809], [10.688, 7.994, 8.691], [3.103, 6.869, 4.13], [7.743, 9.124, 0.71], [5.277, 7.657, 9.333], [8.007, 5.169, 1.15], [8.406, 10.333, 4.347], [5.617, 0.598, 5.664]]}}, "run_times": ["melt and quench on the learned potential PET-MAD-S 1.6, 5 runs (96 to 99 atoms): 3,881 to 7,581 s each on 4 vCPUs (AMD EPYC, Intel Xeon).", "r²SCAN+rVV10 relaxation in VASP, 6 runs (96 to 99 atoms): 281 to 752 s each on 16 vCPUs (AMD EPYC, Intel Xeon).", "r²SCAN response to a field in VASP, 4 runs (96 to 99 atoms): 1,259 to 1,933 s each on 16 vCPUs (AMD EPYC, Intel Xeon).", "r²SCAN+rVV10 force constants in VASP, 4 runs (96 to 99 atoms): 476 to 726 s each on 16 vCPUs (AMD EPYC, Intel Xeon).", "r²SCAN+rVV10 elastic constants in VASP, 6 runs (96 to 99 atoms): 714 to 1,382 s each on 16 vCPUs (AMD EPYC, Intel Xeon).", "HSE06 levels in VASP, 4 runs (96 to 99 atoms): 204 to 373 s each on 16 vCPUs (AMD EPYC).", "r²SCAN optical spectrum in VASP, 4 runs (96 to 99 atoms): 518 to 882 s each on 16 vCPUs (AMD EPYC, Intel Xeon).", "melt and quench on the learned potential PET-MAD-S 1.6 (with VASP's single points, to correct its pressure) (96 atoms): 6,171 s on 4 vCPUs (AMD EPYC)."]}